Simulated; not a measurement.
{"formula": "Mg3Hg2Se5", "space_group": "I-4m2", "property": "lattice thermal conductivity", "of": {"temperature_K": 300}, "method": {"name": "the phonons' Boltzmann equation with three-phonon, four-phonon and isotope scattering, and wave-like tunnelling between branches, on forces from r²SCAN+rVV10", "program": "The DFT code, phono3py 4.13 and FourPhonon 1.3, with our own scripts for the force constants", "known_error": "In our tests near 300 K, some in PBEsol, crystals that were too anharmonic for this method or had imaginary modes came out at 0.3 to 4 times the measured value."}, "notes": ["Mg and Hg are ordered here on sites with like surroundings, over which a real sample may mix them at random. The conductivity is the ordered model's. Scattering by disorder is left out, so the disordered alloy's may be several times lower, above all where it mixes unlike masses.", "An element's sites are numbered in the order in which the structure lists them.", "Wavevectors q are in the reciprocal axes of the conventional cell.", "The values leave out spin–orbit coupling.", "The remaining notes are on the crystal's structure and ground state.", "Without spin–orbit coupling, a narrow gap in r²SCAN+rVV10 of a compound of Sb, Te, Hg or Tl can be too wide as well as too narrow."], "caution": "Some of these results are doubtful; see the notes after them.", "values": {"conductivity_W_per_m_K": null}, "structure": {"cell": {"a": 4.264, "c": 29.909}, "sites": [["Mg", "2a", 0, 0, 0], ["Mg", "4e", 0, 0, 0.4035], ["Hg", "4e", 0, 0, 0.1972], ["Se", "2c", 0, 0.5, 0.25], ["Se", "4f", 0, 0.5, 0.0483], ["Se", "4f", 0, 0.5, 0.6441]], "relaxed_in": "r²SCAN+rVV10", "starting_structure": "a calculated one, made by putting other elements into a structure from the Materials Project or the Crystallography Open Database and relaxing it with the learned potential PET-OMat"}, "ground_state": {"method": "r²SCAN+rVV10", "program": "dft", "energy_above_hull_meV_per_atom": 32, "magnetic_order": "none"}, "notes_on_the_results": {"notes": ["The conductivity isn't settled, since at 300 K the calculated widths of its phonons are on average 8.4% of their frequencies, and we trust this perturbation theory only up to 8%. Without four-phonon scattering, whose calculated rates are unsure once they are so high, the mean width would be 4.2%. The fitted force constants give no imaginary phonon.", "The solution itself came to 0.90 W/(m K), as a mean over directions. That and the figures below may be far off, and count as no values. In our tests, crystals that were too anharmonic mostly came out at 0.4 to 0.9 times their measured conductivities, but CuI at 4 times. The force constants were fitted to the forces in 128 randomly displaced supercells, with Born charges found by perturbation theory with r²SCAN.", "By direction, the solution came to 1.24 W/(m K) in the plane of a and b, and 0.23 along c.", "The heat capacity is 1.43 MJ/(m³ K). In displacements as large as classical thermal motion's, the cubic forces are 25% of the harmonic ones. The strongest bonds set that figure, which says little of a loosely held atom. Over all the modes, most of which carry little heat, the phonons' widths are on average 8.4% of their frequencies, and would be 4.2% without four-phonon scattering. Four-phonon collisions make 34% of the scattering of those that carry the heat.", "Half of the heat is carried by phonons below 73 cm⁻¹, and nine tenths below 105, in a spectrum that reaches 329 and whose widest gap runs from 181 to 261. Half is carried by free paths of over 5.8 nm, in modes that hold 6.0% of the heat capacity. Half is carried by phonons that are faster than 1.5 km/s, and half by those that live longer than 4.0 ps. These medians follow whichever modes still carry the heat, so more scattering can raise them. Those figures are of the mean over directions. In the worst one, half of the heat is carried by modes that hold 0.44% of the heat capacity, and the carriers' velocities have a median component that way of 1.0 km/s, and their lifetimes a median of 3.2 ps. In the best, those are 3.5%, 1.2 km/s and 4.0 ps.", "By frequency, in steps of 20 cm⁻¹ from zero, the shares of the heat are 5, 7, 15, 38, 24, 5 and 2%, with 4% above 140. By branch, counted from the lowest at each wavevector, the first 6 carry 3, 2, 1, 2, 4 and 18%, and the other 24 together 71%.", "These are the 8 modes with the largest shares of the heat on this mesh of 1,014 wavevectors, each with its number of equivalent wavevectors, its frequency, speed and lifetime, and their joint share: branch 5 at q = (1/13, 0, 0), ×4, 21 cm⁻¹, 2.7 km/s, 15 ps, 1.9%; branch 1 at q = (1/13, 0, 0), ×4, 7 cm⁻¹, 1.1 km/s, 43 ps, 0.8%; branch 6 at q = (3/13, 1/13, 2/3), ×16, 45 cm⁻¹, 2.0 km/s, 5.7 ps, 0.8%; branch 6 at q = (4/13, 1/13, 2/3), ×16, 50 cm⁻¹, 2.0 km/s, 5.7 ps, 0.8%; branch 7 at q = (6/13, 1/13, 2/3), ×16, 65 cm⁻¹, 1.7 km/s, 7.7 ps, 0.8%; branch 7 at q = (6/13, 1/13, 1/3), ×16, 64 cm⁻¹, 1.6 km/s, 7.8 ps, 0.7%; branch 9 at q = (6/13, 2/13, 1/3), ×16, 80 cm⁻¹, 1.9 km/s, 5.3 ps, 0.7%; branch 6 at q = (4/13, 3/13, 2/3), ×16, 64 cm⁻¹, 1.6 km/s, 7.6 ps, 0.6%. The modes nearest Γ also stand for the longer waves that the mesh misses, so their shares, and those of the lowest frequencies, depend on the mesh. The four-phonon rates are sampled at random, so the lifetime and share of a mode that is scattered mostly that way can be far off.", "It would be 77% higher without four-phonon scattering, 2% higher with one isotope of each element, and 1% lower by relaxation times, which treat every collision as resisting the flow. The rise without four-phonon scattering is more than those collisions' share suggests, partly since it rests on modes with little other scattering, which are sampled coarsely. Tunnelling between modes gives 15% of it, or 0.14 W/(m K), which is left out of the shares of the heat above. In grains of 100 nm, whose walls scatter every phonon, it is 0.85 W/(m K), or 94% as much. Of the heat in those grains, tunnelling aside, half is carried below 73 cm⁻¹ and nine tenths below 108, and the lowest three branches carry 5%. With the bulk crystal's tunnelling, the conductivity within such a grain is 1.16 W/(m K) along a, 1.16 along b and 0.23 along c. Tunnelling isn't calculated again for the mean values without four-phonon scattering, with one isotope of each element and in grains, but is held at 0.14 W/(m K).", "By the fitted force constants, the lowest optical mode at Γ is 12 cm⁻¹, moving the atoms mostly perpendicular to c, with 84% of its kinetic energy on Hg and 15% on Se; and the lowest mode of the waves that double the cell, at the zone-boundary point q = (0, 0, 1), is 12 cm⁻¹, moving the atoms mostly perpendicular to c, with 84% of its kinetic energy on Hg and 16% on Se (13% on Se1). Under 40 cm⁻¹ the fit can be off by tens of cm⁻¹, and can hide a weak instability.", "At 300 K its phonons are strongly damped. Heat then also shifts their frequencies, which is left out, and can change the value by a third or more.", "Its harmonic spectrum, by frozen waves, leaves it unsettled whether any mode is imaginary."]}, "run_times": {"this_property": ["Drawing of randomly displaced supercells: 2 s on 4 vCPUs (Intel Xeon).", "r²SCAN+rVV10 single point, 132 runs: from 9 s (40 atoms, 4 k-points) to 51 s (50 atoms, 18 k-points) on 16 vCPUs (AMD EPYC), summing to 39 min.", "r²SCAN DFPT permittivity and Born charges with their ground state (10 atoms, 100 k-points, 675-point k-mesh for the density and further k-points of its own for the field's response): 2.1 min on 16 vCPUs (AMD EPYC).", "phono3py and FourPhonon, phonon Boltzmann transport with three-phonon scattering and randomly sampled four-phonon processes, after a fit of force constants to given forces (10 atoms, 1,014 three-phonon q-points): 8.9 min on 16 vCPUs (AMD EPYC).", "Together these used 13 vCPU-hours."]}}